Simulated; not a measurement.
{"formula": "Cs2Sr2NpO6", "space_group": "C2/m", "property": "magnetic ground state among collinear orders", "method": {"name": "r²SCAN", "program": "dft", "known_error": "On compounds of Ce, Yb and the actinides in our tests, it told rightly whether a magnet has a net moment or is an antiferromagnet in 29 of 41, and gave moments to 30 of 43 that have no magnetic order."}, "notes": ["The moments are spins alone, and a site's is that within a sphere whose radius is about 0.4 of its atom's shortest bond.", "A label such as O1 counts that element's sites, in the structure's order.", "The values with spin–orbit coupling rest on a further run, with no atom moved and the spins started along c. All the others leave it out. A small change in an actinide's spin doesn't show that the coupling matters little.", "A partly filled 5f shell has several states in r²SCAN, and a calculation can end in one that is up to 0.1 eV per atom above the lowest, with another gap and another ranking of the magnetic orders.", "The moments on neptunium are the spins alone, without the orbital moment, which opposes the spin and is usually as large or larger. The real moments on neptunium, and their order, may be quite different, or they may vanish.", "r²SCAN puts the filled 5f levels of neptunium too high and the empty ones too low, so the real gap may be much wider than r²SCAN's, as it was by 1.5 to 2 eV in our tests of three dioxides.", "With spin–orbit coupling a gap in r²SCAN is usually too narrow, so it needn't be nearer the real one than the gap without."], "caution": "Some of these results are doubtful; see the notes after them.", "structure": {"cell": {"a": 6.346, "b": 10.735, "c": 7.22, "beta": 106.88}, "sites": [["Cs", "4g", 0, 0.1706, 0], ["Sr", "4h", 0, 0.3363, 0.5], ["Np", "2c", 0, 0, 0.5], ["O", "4i", 0.2198, 0, 0.3342], ["O", "8j", 0.1914, 0.1434, 0.66]], "relaxed_in": "r²SCAN", "starting_structure": "a calculated one from the Alexandria database"}, "values": {"magnetic_order": "ferromagnetic", "kind_of_order_is_decided_in_this_method": false, "net_moment_μB_per_formula_unit": 1.0, "magnetisation_T": 0.05, "site_moments_μB": {"Np": 1.04, "O1": -0.04, "O2": -0.05}, "with_spin_orbit": {"sizes_of_spin_moments_μB": {"Np": 0.96}, "net_spin_moment_μB_per_formula_unit": 0.94}, "without_it_on_the_same_k_points": {"sizes_of_spin_moments_μB": {"Np": 1.04}, "net_spin_moment_μB_per_formula_unit": 1.0}, "list_of_orders": [{"order": "parallel spins", "energy_meV_per_magnetic_atom": 0}, {"order": "spins opposed in none of the Np–Np pairs at 6.24 Å and all at 7.22 Å", "energy_meV_per_magnetic_atom": 0.0}, {"order": "spins opposed in half of the Np–Np pairs at 6.24 Å and all at 7.22 Å", "energy_meV_per_magnetic_atom": 0.2}, {"order": "spins opposed in half of the Np–Np pairs at 6.24 Å and none at 7.22 Å", "energy_meV_per_magnetic_atom": 0.2}, {"order": "spins opposed in all of the Np–Np pairs at 6.24 Å and all at 7.22 Å", "energy_meV_per_magnetic_atom": 0.2}]}, "ground_state": {"method": "r²SCAN", "program": "dft", "energy_above_hull_meV_per_atom": 21}, "notes_on_the_results": {"notes": ["By their coarse meshes of k-points, the list's energies can be several meV off.", "The lowest orders that were compared lie within 1 meV per magnetic atom of each other, so in this method the crystal would order only below about 10 K, if at all, unless other pairs of spins couple more strongly.", "The magnetic order is undecided, since the lowest states are too close to rank with confidence. One of them has opposed spins and no net moment, and the values are for another.", "This is the lowest state found from seven collinear starts. The list's distances and energies, per Np, are from rougher runs with fewer k-points, on the structure relaxed from parallel spins. With the full k-points, and relaxed only where that promised a gain, the best other state lies within 0.1 meV per Np of it. The list leaves out further states, from +0.2 up."]}}